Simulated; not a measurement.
{"formula": "RbLaMnWO6", "space_group": "P2_1", "property": "Bader charges", "method": {"name": "r²SCAN+U (U = 1.7 eV on Mn and 3 eV on W), with Bader's analysis of the density", "program": "our DFT code", "known_error": "In our tests on over 100 crystals, our DFT code's and VASP's mean charges of an element differed by 0.01 e in the median, and by about 0.3 e at most, in perchlorates, where our DFT code's match a calculation with all the electrons."}, "notes": ["Sites are numbered by element in the order of the structure's list, and are given only where an element's atoms differ by 0.05 e or more.", "A Bader charge is not an oxidation state: in a salt it's usually smaller, and in an alloy it also counts how the atoms share the space.", "Our own script averages the atoms' charges, and gives any maximum of the density on a bond between two like atoms of a non-metal or metalloid to those atoms.", "The values leave out spin–orbit coupling.", "The remaining notes are on the crystal's structure and ground state.", "In our tests on oxides of divalent Mn or Ni, the gap in r²SCAN with a U was mostly too narrow, by up to 1.8 eV.", "r²SCAN+U can choose the wrong magnetic order, or give one to a crystal that really has none."], "caution": "The crystal's structure or ground state is in some doubt; see the notes after the results.", "structure": {"cell": {"a": 5.712, "b": 5.689, "c": 8.211, "beta": 90.41}, "sites": [["Rb", "2a", 0.2427, 0, -0.0004], ["La", "2a", 0.2416, 0.0173, 0.4988], ["Mn", "2a", 0.2564, 0.5055, 0.7546], ["W", "2a", 0.2445, 0.5031, 0.2526], ["O", "2a", -0.0054, 0.2308, 0.7428], ["O", "2a", 0.0268, 0.2515, 0.2555], ["O", "2a", 0.1869, 0.4928, 0.497], ["O", "2a", 0.2784, 0.5024, 0.03], ["O", "2a", 0.4762, 0.7448, 0.3039], ["O", "2a", 0.5064, 0.7761, 0.6959]], "relaxed_in": "r²SCAN+U (U = 1.7 eV on Mn and 3 eV on W)", "starting_structure": "a calculated one from the Materials Project"}, "values": {"mean_charges_e": {"Rb": 0.84, "La": 2.2, "Mn": 1.58, "W": 3.16, "O": -1.3}, "charges_of_unlike_sites_e": {"O1": -1.27, "O2": -1.28, "O3": -1.34, "O4": -1.22, "O5": -1.32, "O6": -1.33}, "mean_basin_volumes_Å3": {"Rb": 20.7, "La": 17.7, "Mn": 9.8, "W": 8.5, "O": 12.8}}, "ground_state": {"method": "r²SCAN+U", "program": "our DFT code", "energy_above_hull_meV_per_atom": 0, "magnetic_order": "antiferromagnetic"}, "notes_on_the_results": {"notes": ["The remaining notes are on the crystal's structure and ground state.", "In rougher runs, whose k-points may differ, another magnetic order lies only 1.5 meV per Mn above the one that is given, and has a gap in r²SCAN+U that is about 0.3 eV narrower."]}, "run_times": {"this_property": ["Our DFT code, r²SCAN+U single point with Bader charges (40 atoms, 80 k-points, spin-polarised): 4.0 min on 16 vCPUs (Intel Xeon)."]}}